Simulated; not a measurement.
{"formula": "CoMnRuO6", "space_group": "P4_2nm", "property": "relaxed structure and formation energy", "method": {"name": "r²SCAN+U (U = 2.3 eV on Co and 1.7 eV on Mn)", "program": "dft", "known_error": "On oxides and halides with a U in our tests, it missed measured formation enthalpies by 0.03 eV per atom and volumes by 1% on average. Its competing phases and elements may have used any of our builds. Put on one zero, their energies agreed within 0.13 meV per atom in nine of ten, but about one magnetic run in fifty ended in another state."}, "notes": ["A learned potential took the relaxation's first steps, and DFT finished it. No distortion of lower symmetry was looked for, except any that an order of spins or orbitals brings, so the crystal may be unstable against one.", "The hull is built from a list of measured and predicted phases of these elements, in the same method. Most of those were relaxed by a learned potential and then loosely by DFT, which in a few left the potential's cell as it was.", "The energies of the metals with a U, and of O₂, F₂ and Cl₂, each have a shift that is fitted to measured formation enthalpies.", "A label such as O1 counts that element's sites, in the structure's order.", "Our list of phases has no other structure of this formula, so none was compared.", "The calculation leaves out spin–orbit coupling, which is strong on Ru, and can change or remove the moments, and with them the order and any gap.", "r²SCAN+U can choose the wrong magnetic order, or give one to a crystal that really has none."], "caution": "Some of these results are doubtful; see the notes after them.", "values": {"formation_energy_eV_per_atom": -1.377, "energy_above_hull_meV_per_atom": 25, "band_gap_eV": 0.0, "states_at_fermi_level_per_eV_per_atom": 0.13, "unenhanced_sommerfeld_coefficient_mJ_per_K2_per_mol_of_atoms": 0.31, "density_g_per_cm3": 6.06, "volume_Å3_per_atom": 9.46, "magnetic_order": "ferrimagnetic", "kind_of_order_is_decided_in_this_method": true, "net_moment_μB_per_formula_unit": 2.0, "dimensions_of_bonding": 3, "is_polar": true, "nearest_neighbours_Å": {"Co–O": 1.88, "Mn–O": 1.88, "Ru–O": 1.9}, "neighbours": {"Co": "6 O (2 at 1.88, 2 at 1.89 and 2 at 1.90 Å) [CoO₆ octahedron, angles 79 to 100°]", "Mn": "6 O (2 at 1.88, 2 at 1.89 and 2 at 1.91 Å) [MnO₆ octahedron, angles 79 to 100°]", "Ru": "6 O (2 at 1.90, 2 at 1.93 and 2 at 1.94 Å) [RuO₆ octahedron, angles 78 to 101°]", "O1": "1 Co at 1.90 Å, 1 Ru at 1.90 Å and 1 Mn at 1.91 Å", "O2": "1 Co at 1.89 Å, 1 Mn at 1.89 Å and 1 Ru at 1.93 Å", "O3": "1 Mn at 1.88 Å, 1 Co at 1.88 Å and 1 Ru at 1.94 Å"}, "shortest_distances_of_other_pairs_Å": {"Mn–Ru": 2.92, "Co–Ru": 2.94, "Co–Mn": 2.94}, "lowest_mixture_of_other_formulas": [{"formula": "CoRu2O6", "space_group": "P4_2/mnm", "share_of_atoms": 0.5, "formation_energy_eV_per_atom": -1.24, "structure_is_by_analogy": true}, {"formula": "MnO2", "space_group": "P4_2/mnm", "share_of_atoms": 0.333, "formation_energy_eV_per_atom": -1.836, "structure_is_from": "the Materials Project"}, {"formula": "Co3O4", "space_group": "Fd-3m", "share_of_atoms": 0.13, "formation_energy_eV_per_atom": -1.309, "structure_is_from": "the Materials Project"}, {"formula": "O2", "share_of_atoms": 0.037}], "energy_above_that_mixture_meV_per_atom": 25}, "structure": {"cell": {"a": 4.399, "c": 8.8}, "sites": [["Co", "2a", 0, 0, 0], ["Mn", "2a", 0, 0, 0.3343], ["Ru", "2a", 0, 0, 0.6661], ["O", "4c", 0.1942, 0.1942, 0.1665], ["O", "4c", 0.1961, 0.1961, 0.8364], ["O", "4c", 0.1977, 0.1977, 0.496]], "relaxed_in": "r²SCAN+U (U = 2.3 eV on Co and 1.7 eV on Mn)", "before_relaxation": {"source": "a calculated one from the Alexandria database", "space_group": "P4_2nm", "cell": {"a": 4.471, "c": 8.905}, "sites": [["Co", "2a", 0, 0, 0], ["Mn", "2a", 0, 0, 0.3336], ["Ru", "2a", 0, 0, 0.6658], ["O", "4c", 0.194, 0.194, 0.1654], ["O", "4c", 0.1936, 0.1936, 0.8362], ["O", "4c", 0.1992, 0.1992, 0.4973]]}}, "notes_on_the_results": {"notes": ["The states at the Fermi level are averaged over about 0.1 eV. Its bands overlap so little that this average may be what gives it most of them, so they and the Sommerfeld coefficient are only rough.", "Through its 6 O, Co shares edges with 1 Mn and 1 Ru, and corners with 4 Mn and 4 Ru. Through its 6 O, Mn shares edges with 1 Co and 1 Ru, and corners with 4 Co and 4 Ru. Through its 6 O, Ru shares edges with 1 Co and 1 Mn, and corners with 4 Co and 4 Mn.", "The formation energy is relative to Co's fitted energy, Mn's fitted energy, hcp Ru and O₂'s fitted energy.", "Occupations of the d shells' natural orbitals, out of 1 for each spin, with U = 2.3 eV on Co and 1.7 eV on Mn: Co, majority 0.99, 0.97 × 2, 0.37, 0.33 and minority 0.99, 0.96 × 2, 0.35, 0.33; Mn, majority 0.99, 0.98 × 2, 0.52, 0.46 and minority 0.32, 0.31, 0.17, 0.15, 0.08.", "The electrons with a U may settle in several states, and this is the lowest that a search found in this cell.", "It has no gap, as the valence and conduction bands overlap, by at least 0.05 eV.", "The crystal comes out as a metal with its U, which suits insulators: a U favours moments, and an order of charges or orbitals that would open a gap can be missed."]}, "run_times": {"relaxation_and_ground_state": ["The learned potential PET-OMat, first guess at the structure, which DFT may not use (18 atoms): 9 s on 4 vCPUs (AMD EPYC).", "r²SCAN+U single point, 2 runs (18 atoms, spin-polarised): 3.3 min (192 k-points, light settings) and 3.8 min (75 k-points) on 4 vCPUs (AMD EPYC).", "r²SCAN+U search for the lowest filling of the orbitals, 4 runs (18 atoms, spin-polarised, light settings): from 16 s (16 k-points) to 4.5 min (18 k-points) on 4 vCPUs (AMD EPYC), summing to 8.5 min.", "r²SCAN+U single point, 33 runs (18 atoms): from 11 s (36 k-points, spin-polarised, light settings) to 68 s (75 k-points, spin-polarised) on 4 vCPUs (AMD EPYC), summing to 19 min.", "r²SCAN+U single point, 26 runs (spin-polarised): from 21 s (36 atoms, 100 k-points, light settings) to 2.4 min (72 atoms, 64 k-points, light settings) on 16 vCPUs, summing to 19 min.", "r²SCAN+U relaxation, 10 runs (spin-polarised): from 29 s (18 atoms, 216 k-points, 7 steps) to 2.0 min (36 atoms, 60 k-points, 7 steps) on 16 vCPUs (AMD EPYC), summing to 12 min.", "r²SCAN+U single point with band energies, 5 runs (18 atoms, 512 k-points, spin-polarised): from 21 s (bands at 7 k-points) to 87 s (bands at 414 k-points) on 16 vCPUs (AMD EPYC), summing to 3.4 min.", "Together these used 12 vCPU-hours."]}}